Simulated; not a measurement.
{"formula": "FeTi3S6", "space_group": "R-3", "property": "orbital make-up of the electronic states", "method": {"name": "r²SCAN, with Löwdin's projections of the states", "program": "our DFT code", "known_error": "In our tests on 61 crystals, our DFT code and VASP agreed within 0.05 eV on a centre and 1 point on a share nine times in ten, but another choice of orbitals often changes a share by 10 to 60% of itself, and typically moves a centre by 0.1 eV, or by 0.3 for an early metal's d and 0.7 for a metal's p."}, "notes": ["Our DFT code projects the states on free atoms' orbitals, made orthogonal by Löwdin's method, and our own script averages over energy, so counts and shares are approximate.", "A shell's centre is the mean energy of the middle 80% of its filled states, over all its element's atoms, and its marks are the means around their 10% and 90% points. Its count includes its share of the bonds, so a formally empty shell has one too.", "Energies are from the Fermi level, and states are counted down to −12 eV, or −17 for Ti 3d and S 3p. A shell may have gaps between its marks, so its centre is a mean and needn't be a level. Weight in a distant band can pull a mark far out, and the centre too.", "Densities of states are of both spins, and are converged to about 5%, except beside narrow peaks and in dips. Those at the Fermi level are averaged over about 0.1 eV, so beside a steep edge they take in its tail.", "The rest of the states lies in shells that aren't named, such as most elements' outer s, or in no orbital, as between the atoms. Most metals' empty p shells aren't projected on, so their neighbours' counts and shares take in part of that weight.", "The remaining notes are on the crystal's structure and ground state.", "Without a U, r²SCAN can turn an insulating sulfide or selenide with moments into a metal, as r²SCAN did GaV₄S₈ in our tests, though most such metals had no gap in HSE06 either.", "r²SCAN can give a metal moments that are too large, or that the real one lacks, and can choose the wrong order."], "caution": "The crystal's structure or ground state is in some doubt; see the notes after the results.", "structure": {"cell": {"a": 5.967, "c": 17.126}, "sites": [["Fe", "3a", 0, 0, 0], ["Ti", "3b", 0, 0, 0.5], ["Ti", "6c", 0, 0, 0.1671], ["S", "18f", 0.0018, 0.3342, 0.0834]], "relaxed_in": "r²SCAN", "starting_structure": "a calculated one from the Alexandria database"}, "values": {"filled_shells": {"Fe 3d": {"electrons_per_atom": 6.3, "centre_eV": -3.94, "lower_mark_eV": -5.8, "upper_mark_eV": -1.1}, "Ti 3d": {"electrons_per_atom": 2.7, "centre_eV": -3.4, "lower_mark_eV": null, "upper_mark_eV": -0.4}, "S 3p": {"electrons_per_atom": 4.7, "centre_eV": -4.07, "lower_mark_eV": -6.1, "upper_mark_eV": -2.1}}, "states_at_the_fermi_level_per_eV_per_atom": 0.35, "mean_states_per_eV_per_atom_in_ranges_from_the_fermi_level": {"−1.5 to 0 eV": 0.27, "−0.3 to 0 eV": 0.35, "0 to 0.3 eV": 0.62, "0 to 1.5 eV": 0.99}, "shares_at_the_fermi_level_percent": {"Ti 3d": 67, "Fe 3d": 18, "S 3p": 11, "the rest": 5}, "states_at_the_fermi_level_per_eV_per_atom_of_its_element": {"Fe 3d": 0.62, "Ti 3d": 0.79, "S 3p": 0.062}}, "ground_state": {"method": "r²SCAN", "program": "our DFT code", "energy_above_hull_meV_per_atom": 0, "magnetic_order": "ferrimagnetic"}, "notes_on_the_results": {"notes": ["Part of Ti 3d lies far down, among the s bands, which pull its lower mark down to −8.4 eV, so that isn't given as a value.", "Within 1.5 eV of the Fermi level the density of states, per eV and atom and averaged over about 0.1 eV, is highest (1.48) at +1.30 eV. Within 1.5 eV of the Fermi level it is lowest (0.12) at −0.85 eV.", "The remaining notes are on the crystal's structure and ground state.", "Learned potentials relaxed some other structures of this formula and put them higher, and DFT didn't calculate them, so one may still be lower."]}, "run_times": {"this_property": ["Our DFT code, r²SCAN single point with density of states (10 atoms, 7×7×7 k-mesh, 13×13×13 k-mesh for the density of states, spin-polarised): 32 s on 16 vCPUs (AMD EPYC)."]}}